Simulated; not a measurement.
{"formula": "CuAlTeSe", "space_group": "Cc", "property": "phonon spectrum", "method": {"name": "harmonic phonons by finite displacements in r²SCAN", "program": "The DFT code for the forces and phonopy 4.13 for the dynamical matrices, with our own scripts for the force constants, their interpolation and the sums", "known_error": "In our tests of r²SCAN on insulators without moments, the highest optical frequency at Γ, without any longitudinal shift, was typically 1.3% from the measured one (91 crystals) and the entropy at 298 K 1.2% (62), with nine in ten within about 6 and 4%, but one soft polar mode was 30% too low. Those tests had phonopy's usual interpolation, and not this one, which hasn't been tested against measurement. It's least sure for the softest sound waves, which it can make too stiff or too soft, and so for the displacements, above all in layers, chains or molecules."}, "notes": ["The force constants are from frozen waves at 6 distinct wavevectors, on a superlattice that is at least 11 Å across.", "The LO–TO splitting is from Born charges and ε∞ found by perturbation theory with r²SCAN.", "The optical frequencies at Γ are without the shift of the longitudinal modes.", "The sums over the modes are given whether or not the crystal survives to each temperature, and leave out anharmonicity and thermal expansion.", "An instability between the calculated wavevectors could be missed, as could a weak one to a uniform strain.", "The Debye temperature is that of a Debye spectrum with the same mean frequency, and can lie far from the usual one, which rests on the sound waves.", "Wavevectors q are in the reciprocal axes of the conventional cell. After ≡ comes the shortest equivalent one.", "The values leave out spin–orbit coupling.", "The remaining notes are on the crystal's structure and ground state.", "r²SCAN puts Cu's and Ag's filled d levels too high, so such a compound's gap is typically 0.6 to 1.1 eV too narrow, and can close."], "values": {"has_imaginary_modes": false, "highest_frequency_cm-1": 363, "optical_frequencies_at_gamma_cm-1": [63, 64, 86, 90, 98, 100, 147, 147, 154, 163, 166, 171, 173, 183, 184, 296, 311, 322, 325, 335, 352], "highest_longitudinal_frequency_at_gamma_cm-1": 363, "frequencies_at_zone_boundary_cm-1": {"q = (1, 0, 0) ≡ (0, 1, 0)": [49, 50, 54, 56, 61, 64, 87, 95, 127, 138, 142, 150, 161, 164, 173, 182, 182, 183, 298, 323, 328, 334, 334, 362], "q = (1, 0, 1/2)": [50, 50, 55, 55, 63, 63, 90, 90, 134, 134, 148, 148, 162, 162, 175, 175, 184, 184, 307, 307, 330, 330, 353, 353], "q = (1/2, 1/2, 0)": [53, 60, 63, 71, 73, 81, 95, 100, 109, 121, 143, 149, 162, 169, 173, 176, 182, 182, 300, 309, 323, 332, 340, 360], "q = (0, 0, 1/2)": [53, 53, 63, 63, 73, 73, 78, 78, 119, 119, 150, 150, 164, 164, 177, 177, 181, 181, 301, 301, 338, 338, 359, 359], "q = (1/2, 1/2, 1/2)": [54, 56, 63, 70, 73, 85, 93, 96, 119, 125, 141, 149, 159, 162, 174, 177, 180, 184, 294, 311, 321, 333, 344, 360]}, "dispersion_cm-1": {"(ζ, 0, 0)": {"ζ = 0": [0, 0, 0, 63, 64, 86, 90, 98, 100, 147, 147, 154, 163, 166, 171, 173, 183, 186, 308, 311, 324, 325, 349, 352], "ζ = 1/4*": [26, 27, 55, 63, 67, 82, 85, 97, 99, 144, 146, 154, 164, 168, 169, 175, 182, 185, 308, 308, 323, 329, 350, 352], "ζ = 1/2*": [44, 44, 61, 65, 74, 80, 91, 95, 102, 141, 142, 149, 163, 166, 174, 176, 181, 184, 304, 310, 324, 332, 348, 354], "ζ = 3/4*": [49, 51, 60, 62, 68, 69, 84, 92, 127, 137, 140, 150, 162, 164, 175, 177, 180, 186, 300, 317, 326, 334, 341, 359], "ζ = 1": [49, 50, 54, 56, 61, 64, 87, 95, 127, 138, 142, 150, 161, 164, 173, 182, 182, 183, 298, 323, 328, 334, 334, 362]}, "(0, ζ, 0)": {"ζ = 0": [0, 0, 0, 63, 64, 86, 90, 98, 100, 147, 148, 154, 163, 166, 172, 174, 184, 184, 296, 313, 322, 335, 339, 363], "ζ = 1/4*": [21, 27, 43, 64, 66, 83, 89, 95, 101, 142, 147, 157, 163, 167, 170, 175, 183, 184, 295, 314, 322, 335, 339, 361], "ζ = 1/2*": [38, 50, 60, 64, 78, 78, 86, 89, 102, 138, 146, 157, 161, 166, 171, 177, 182, 184, 295, 318, 323, 331, 341, 359], "ζ = 3/4*": [49, 53, 56, 61, 66, 72, 81, 99, 112, 139, 147, 149, 161, 164, 174, 180, 182, 184, 297, 324, 325, 330, 340, 360], "ζ = 1": [49, 50, 54, 56, 61, 64, 87, 95, 127, 138, 142, 150, 161, 164, 173, 182, 182, 183, 298, 323, 328, 334, 334, 362]}, "(0, 0, ζ)": {"ζ = 0": [0, 0, 0, 63, 64, 86, 90, 98, 100, 147, 147, 154, 163, 167, 171, 173, 183, 186, 305, 311, 325, 332, 347, 352], "ζ = 1/8*": [18, 19, 30, 63, 64, 85, 88, 95, 98, 147, 148, 155, 164, 167, 167, 173, 184, 186, 304, 308, 328, 334, 348, 353], "ζ = 1/4*": [35, 35, 56, 63, 63, 82, 83, 90, 95, 148, 149, 153, 161, 165, 169, 174, 184, 184, 302, 305, 333, 337, 352, 355], "ζ = 3/8*": [48, 48, 61, 62, 70, 77, 80, 83, 100, 137, 150, 150, 162, 165, 173, 176, 182, 182, 301, 302, 337, 338, 356, 358], "ζ = 1/2": [53, 53, 63, 63, 73, 73, 78, 78, 119, 119, 150, 150, 164, 164, 177, 177, 181, 181, 301, 301, 338, 338, 359, 359]}}, "density_of_states": {"bin_width_cm-1": 20, "percent_of_modes": [0, 1, 9, 13, 11, 2, 5, 10, 16, 8, 0, 0, 0, 0, 2, 6, 9, 7, 1]}, "mean_frequency_cm-1": 171, "mean_frequency_by_element_cm-1": {"Cu": 117, "Al": 292, "Te": 119, "Se": 156}, "debye_temperature_of_the_mean_frequency_K": 328, "widest_gap_cm-1": 106, "branch_groups": [{"branches": 18, "range_cm-1": [0, 188], "kinetic_energy_percent": {"Cu": 33, "Te": 31, "Se": 30}}, {"branches": 6, "range_cm-1": [294, 363], "kinetic_energy_percent": {"Al": 84, "Se": 10}}], "zero_point_energy_meV_per_atom": 31.8, "vibrational_free_energy_meV_per_atom": {"50 K": 31, "100 K": 26, "200 K": 5, "298 K": -26, "600 K": -166, "1000 K": -410}, "vibrational_entropy_J_per_K_mol_atoms": {"50 K": 4.9, "100 K": 13.3, "200 K": 26.4, "298 K": 35.3, "600 K": 52.1, "1000 K": 64.7}, "isochoric_heat_capacity_J_per_K_mol_atoms": {"50 K": 8.5, "100 K": 15.8, "200 K": 21.5, "298 K": 23.2, "600 K": 24.5, "1000 K": 24.8}, "isochoric_specific_heat_at_298_K_J_per_g_K": 0.312, "mean_on_site_force_constant_N_per_m": {"Cu": 61, "Al": 148, "Te": 139, "Se": 139}, "rms_displacement_along_one_axis_at_298_K_Å": {"Cu": 0.128, "Al": 0.1, "Te": 0.096, "Se": 0.097}, "rms_displacement_along_one_axis_at_0_K_Å": {"Cu": 0.053, "Al": 0.053, "Te": 0.038, "Se": 0.042}, "rms_displacement_by_axis_at_298_K_Å": {"Cu": {"a": 0.129, "b": 0.129, "c": 0.125}, "Al": {"a": 0.101, "b": 0.101, "c": 0.098}, "Te": {"a": 0.096, "b": 0.096, "c": 0.099}, "Se": {"a": 0.096, "b": 0.097, "c": 0.093}}}, "structure": {"cell": {"a": 8.228, "b": 8.225, "c": 7.037, "beta": 124.99}, "sites": [["Cu", "4a", 0, 0.1375, 0], ["Al", "4a", 0.0245, 0.3869, 0.499], ["Te", "4a", 0.1355, 0.1218, 0.7498], ["Se", "4a", 0.1385, 0.3758, 0.2491]], "relaxed_in": "r²SCAN", "starting_structure": "a calculated one from the Open Quantum Materials Database"}, "ground_state": {"method": "r²SCAN", "program": "dft", "energy_above_hull_meV_per_atom": 16, "magnetic_order": "none"}, "notes_on_the_results": {"notes": ["For the interpolation, each force constant, apart from the dipoles' part, which is summed by Ewald's method, is shared among its pair's periodic images, with weights that fall as the seventh power of their distance, and the shares are then adjusted to meet Born and Huang's conditions of rotational invariance and zero stress. That leaves the modes at the superlattice's own wavevectors as they were calculated.", "The zone's boundary is listed only where a wave doubles the cell. The softest mode there has 53% of its kinetic energy on Te and 39% on Cu, and moves the atoms mostly along c. Cu moves furthest.", "The dispersion's lines are in the reciprocal axes of the conventional cell, and run from Γ up to the wave that doubles the primitive cell. A point with * is interpolated, which is least sure for the lowest branches, and can make a real mode imaginary, or an imaginary one real. At ζ = 0 the longitudinal modes have their shift for that direction."]}, "run_times": {"this_property": ["r²SCAN single point, 25 runs (8 atoms, 128 k-points): 28 to 38 s each on 4 vCPUs (AMD EPYC), summing to 13 min.", "r²SCAN single point, 86 runs (16 atoms, 64 k-points): 11 to 22 s each on 16 vCPUs (AMD EPYC), summing to 25 min.", "r²SCAN DFPT permittivity and Born charges with their ground state (8 atoms, 75 k-points, 320-point k-mesh for the density and further k-points of its own for the field's response): 65 s on 16 vCPUs (AMD EPYC).", "phonopy, phonon spectrum and thermal properties from given force constants (8 atoms): 3 s on 4 vCPUs (Intel Xeon).", "phonopy, phonon spectrum and thermal properties from given force constants (8 atoms): 9 s on 1 vCPU (Intel Xeon).", "phonopy, phonon density of states from given force constants (8 atoms): 3 s on 1 vCPU (Intel Xeon).", "phonopy, phonon dispersion from given force constants (8 atoms): 1 s on 1 vCPU (Intel Xeon).", "Together these used 7.9 vCPU-hours."]}}